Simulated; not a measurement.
{"formula": "CaMn3(P2O7)2", "space_group": "P2_1/c", "property": "relaxed structure and formation energy", "method": {"name": "r²SCAN+U (U = 1.7 eV on Mn)", "program": "dft", "known_error": "On oxides and halides with a U in our tests, it missed measured formation enthalpies by 0.03 eV per atom and volumes by 1% on average. Its competing phases and elements may have used any of our builds. Put on one zero, their energies agreed within 0.13 meV per atom in nine of ten, but about one magnetic run in fifty ended in another state."}, "notes": ["A learned potential took the relaxation's first steps, and DFT finished it. No distortion of lower symmetry was looked for, except any that an order of spins or orbitals brings, so the crystal may be unstable against one.", "The hull is built from a list of measured and predicted phases of these elements, in the same method. Most of those were relaxed by a learned potential and then loosely by DFT, which in a few left the potential's cell as it was.", "The energies of the metals with a U, and of O₂, F₂ and Cl₂, each have a shift that is fitted to measured formation enthalpies.", "A label such as Mn1 counts that element's sites, in the structure's order.", "The formation energy is relative to fcc Ca, Mn's fitted energy, black P (measured enthalpies usually start from red P or else from white P, which lies higher) and O₂'s fitted energy.", "Our list of phases has no other structure of this formula, so none was compared.", "The relaxed crystal is itself among the listed phases, one from the Materials Project.", "In our tests on oxides of divalent Mn or Ni, the gap in r²SCAN with a U was mostly too narrow, by up to 1.8 eV.", "r²SCAN+U can choose the wrong magnetic order, or give one to a crystal that really has none."], "caution": "Some of these results are doubtful; see the notes after them.", "structure": {"cell": {"a": 7.589, "b": 7.719, "c": 9.598, "beta": 111.56}, "sites": [["Ca", "2a", 0, 0, 0], ["Mn", "2b", 0.5, 0, 0], ["Mn", "4e", 0.3071, 0.1198, 0.4682], ["P", "4e", 0.1002, 0.0705, 0.706], ["P", "4e", 0.3707, 0.7054, 0.1898], ["O", "4e", 0.097, 0.5297, 0.799], ["O", "4e", 0.119, 0.1992, 0.5934], ["O", "4e", 0.1735, 0.6142, 0.1724], ["O", "4e", 0.2257, 0.1188, 0.8685], ["O", "4e", 0.3149, 0.6246, 0.6062], ["O", "4e", 0.4655, 0.5845, 0.113], ["O", "4e", 0.4802, 0.7173, 0.3573]], "relaxed_in": "r²SCAN+U (U = 1.7 eV on Mn)", "before_relaxation": {"source": "a calculated one from the Materials Project", "space_group": "P2_1/c", "cell": {"a": 7.679, "b": 7.889, "c": 9.701, "beta": 111.66}, "sites": [["Ca", "2a", 0, 0, 0], ["Mn", "2b", 0.5, 0, 0], ["Mn", "4e", 0.3077, 0.1228, 0.4702], ["P", "4e", 0.1011, 0.0653, 0.7065], ["P", "4e", 0.3743, 0.7032, 0.1899], ["O", "4e", 0.0953, 0.5225, 0.7996], ["O", "4e", 0.1195, 0.1923, 0.5938], ["O", "4e", 0.1774, 0.6161, 0.1751], ["O", "4e", 0.2233, 0.1154, 0.8694], ["O", "4e", 0.3184, 0.6283, 0.6078], ["O", "4e", 0.4659, 0.5834, 0.1115], ["O", "4e", 0.4863, 0.7132, 0.3571]]}}, "values": {"formation_energy_eV_per_atom": -2.612, "energy_above_hull_meV_per_atom": 10, "band_gap_eV": 4.2, "gap_is_direct": false, "least_direct_gap_eV": 4.36, "density_g_per_cm3": 3.51, "volume_Å3_per_atom": 11.88, "magnetic_order": "ferrimagnetic", "kind_of_order_is_decided_in_this_method": false, "net_moment_μB_per_formula_unit": 5.0, "dimensions_of_bonding": 3, "is_polar": false, "nearest_neighbours_Å": {"P–O": 1.51, "Mn–O": 2.14, "Ca–O": 2.43}, "neighbours": {"Ca": "8 O at 2.43 to 2.70 Å", "Mn1 and Mn2": "6 O at 2.14 to 2.26 Å [MnO₆ octahedron, angles 79 to 100°]", "P1 and P2": "4 O at 1.51 to 1.61 Å", "O1, O2 and O5": "1 P at 1.51 Å, 1 Mn at 2.15 to 2.26 Å and 1 Ca at 2.43 to 2.70 Å", "O3": "2 P at 1.61 Å (138° apart)", "O4": "1 P at 1.55 Å, 2 Mn at 2.20 and 2.22 Å and 1 Ca at 2.64 Å", "O6 and O7": "1 P at 1.52 Å and 2 Mn at 2.14 to 2.24 Å"}, "shortest_distances_of_other_pairs_Å": {"Mn–Mn": 3.24, "Ca–Mn": 3.79}, "lowest_mixture_of_other_formulas": [{"formula": "Mn2P2O7", "space_group": "C2/m", "share_of_atoms": 0.5, "formation_energy_eV_per_atom": -2.459}, {"formula": "CaMnP2O7", "space_group": "P-1", "share_of_atoms": 0.5, "formation_energy_eV_per_atom": -2.784, "structure_is_from": "OQMD"}], "energy_above_that_mixture_meV_per_atom": 10}, "notes_on_the_results": {"notes": ["Through its 8 O, Ca shares edges with 4 Mn and 2 P, and corners with 2 Mn and 4 P. Through its 6 O, Mn1 shares edges with 2 Ca and 2 Mn, and corners with 6 P. Through its 6 O, Mn2 shares edges with 1 Ca and 2 Mn, and corners with 1 Ca and 6 P. Through its 4 O, P1 shares an edge with 1 Ca, and corners with 1 Ca, 4 Mn and 1 P (P–O–P 138°). Through its 4 O, P2 shares corners with 1 Ca, 5 Mn and 1 P (P–O–P 138°).", "The magnetic order is undecided, since the lowest states are too close to rank with confidence.", "The gap depends on the order: in r²SCAN+U and on the same k-points, another state, with opposed spins and no net moment, has a gap that is 0.08 eV wider.", "Occupations of the d shells' natural orbitals, out of 1 for each spin, with U = 1.7 eV on Mn: Mn1, majority 1.00 × 3, 0.99 × 2 and minority 0.09, 0.07, 0.03, 0.02 × 2; Mn2, majority 1.00 × 3, 0.99 × 2 and minority 0.08, 0.07, 0.02 × 3.", "The band gap runs from the top of the valence bands at the zone-boundary point k = (0.5, 0, 0) in the minority spin to the bottom of the conduction bands at Γ in the other. The least direct gap within one spin lies at Γ. Here k is in the reciprocal axes of the conventional cell."]}, "run_times": {"relaxation_and_ground_state": ["The learned potential PET-OMat, first guess at the structure, which DFT may not use (44 atoms): 10 s on 4 vCPUs (AMD EPYC).", "r²SCAN+U single point, 24 runs (spin-polarised): from 10 s (44 atoms, 3×3×3 k-mesh, light settings) to 74 s (88 atoms, 36 k-points) on 16 vCPUs (AMD EPYC), summing to 10 min.", "r²SCAN+U relaxation (44 atoms, 3×3×3 k-mesh, spin-polarised, 5 steps): 30 s on 16 vCPUs (AMD EPYC).", "r²SCAN+U single point with band energies, 2 runs (44 atoms, 72 k-points, spin-polarised): 51 s (bands at 21 k-points) and 92 s (bands at 76 k-points) on 16 vCPUs (AMD EPYC).", "Together these used 3.5 vCPU-hours."]}}